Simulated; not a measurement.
{"formula": "Sr2EuI6", "space_group": "C2/m", "property": "relaxed structure and formation energy", "method": {"name": "r²SCAN+rVV10", "program": "our DFT code", "known_error": "On layered crystals in our tests, it missed measured formation enthalpies by 0.08 eV per atom and volumes by 1.9% on average. Its competing phases and elements may have used any of our builds. Put on one zero, their energies agreed within 0.13 meV per atom in nine of ten, but about one magnetic run in fifty ended in another state."}, "notes": ["A learned potential took the relaxation's first steps, and DFT finished it. No distortion of lower symmetry was looked for, except any that an order of spins or orbitals brings, so the crystal may be unstable against one.", "The values with spin–orbit coupling rest on a further run, with no atom moved and the spins started along c. All the others leave it out. In our tests on six compounds, our DFT code and VASP differed by 0.01 eV per atom on average in the coupling's effect on the formation energy.", "The hull is built from a list of measured and predicted phases of these elements, in the same method. Most of those were relaxed by a learned potential and then loosely by DFT, which in a few left the potential's cell as it was.", "A label such as I1 counts that element's sites, in the structure's order.", "r²SCAN can make the volume of a compound of divalent Eu 5% too small.", "With spin–orbit coupling a gap in r²SCAN+rVV10 is usually too narrow, so it needn't be nearer the real one than the gap without.", "r²SCAN+rVV10 can choose the wrong magnetic order, or give one to a crystal that really has none."], "caution": "Some of these results are doubtful; see the notes after them.", "structure": {"cell": {"a": 19.487, "b": 4.726, "c": 8.846, "beta": 97.41}, "sites": [["Sr", "4i", 0.3337, 0, 0.6685], ["Eu", "2a", 0, 0, 0], ["I", "4i", 0.1675, 0, 0.075], ["I", "4i", 0.1645, 0, 0.5876], ["I", "4i", 0.5028, 0, 0.7483]], "relaxed_in": "r²SCAN+rVV10", "before_relaxation": {"source": "a guess, made by putting other elements into another crystal's structure, and relaxing or resizing it with learned potentials", "space_group": "C2/m", "cell": {"a": 20.444, "b": 4.818, "c": 9.382, "beta": 100.63}, "sites": [["Sr", "4i", 0.3341, 0, 0.6664], ["Eu", "2a", 0, 0, 0], ["I", "4i", 0.163, 0, 0.0912], ["I", "4i", 0.1694, 0, 0.5762], ["I", "4i", 0.4982, 0, 0.7632]]}}, "values": {"formation_energy_eV_per_atom": -1.901, "energy_above_hull_meV_per_atom": 14, "cohesive_energy_eV_per_atom": 3.57, "band_gap_eV": 1.25, "gap_is_direct": true, "least_direct_gap_eV": 1.25, "density_g_per_cm3": 4.48, "volume_Å3_per_atom": 44.88, "magnetic_order": "ferromagnetic", "kind_of_order_is_decided_in_this_method": false, "net_moment_μB_per_formula_unit": 7.0, "formation_energy_with_spin_orbit_eV_per_atom": -1.881, "band_gap_with_spin_orbit_eV": 0.98, "dimensions_of_bonding": 2, "is_polar": false, "nearest_neighbours_Å": {"Eu–I": 3.25, "Sr–I": 3.28}, "neighbours": {"Sr": "6 I at 3.28 Å [SrI₆ octahedron, angles 87 to 93°]", "Eu": "6 I at 3.25 Å [EuI₆ octahedron, angles 87 to 93°]", "I1": "1 Eu at 3.25 Å and 2 Sr at 3.28 Å", "I2": "3 Sr at 3.28 Å", "I3": "2 Eu at 3.25 Å and 1 Sr at 3.28 Å"}, "lowest_mixture_of_other_formulas": [{"formula": "SrI2", "space_group": "Pnma", "share_of_atoms": 0.667, "formation_energy_eV_per_atom": -1.944, "structure_is_from": "the Materials Project"}, {"formula": "EuI2", "space_group": "Pnma", "share_of_atoms": 0.333, "formation_energy_eV_per_atom": -1.856, "structure_is_from": "the Materials Project"}], "energy_above_that_mixture_meV_per_atom": 14}, "notes_on_the_results": {"notes": ["Through its 6 I, Sr shares edges with 4 Sr and 2 Eu. Through its 6 I, Eu shares edges with 4 Sr and 2 Eu.", "The strongest bonds, judged by their lengths, form layers, and the shortest contact between those is I–I at 4.30 Å.", "The formation energy is relative to fcc Sr (ferromagnetic in r²SCAN+rVV10, unlike the real metal; the moments lower that metal by about 8 meV per Sr atom), distorted bcc Eu (antiferromagnetic in r²SCAN+rVV10) and solid I₂.", "Learned potentials relaxed some other structures of this formula and put them higher, and DFT didn't calculate them, so one may still be lower.", "The magnetic order is undecided, since the lowest states are too close to rank with confidence.", "The gap depends on the order: in r²SCAN+rVV10 and on the same k-points, another state, with opposed spins and no net moment, has a gap that is 0.08 eV wider.", "The band gap is direct, at the zone-boundary point k = (1, 0, 0). Both edges of the gap belong to the majority spin. The valence bands are as high at the zone-boundary point k = (0, 0, 0.5), to within 0.01 eV. r²SCAN puts europium's filled 4f states too high, so the real gap may be much wider than r²SCAN's. Here k is in the reciprocal axes of the conventional cell."]}, "run_times": {"relaxation_and_ground_state": ["The learned potential PET-OMat, first guess at the structure, which DFT may not use (9 atoms): 11 s on 4 vCPUs (AMD EPYC).", "Our DFT code, r²SCAN+rVV10 single point, 6 runs (9 atoms, spin-polarised): from 19 s (24 k-points, light settings) to 32 s (24 k-points) on 4 vCPUs (Intel Xeon), summing to 2.6 min.", "Our DFT code, r²SCAN+rVV10 single point, 12 runs (spin-polarised, light settings): from 10 s (18 atoms, 18 k-points) to 92 s (36 atoms, 32 k-points) on 16 vCPUs (Intel Xeon), summing to 5.2 min.", "Our DFT code, r²SCAN+rVV10 relaxation, 6 runs (spin-polarised): from 13 s (9 atoms, 25 k-points, 2 steps) to 3.2 min (36 atoms, 64 k-points, 2 steps) on 16 vCPUs, summing to 6.5 min.", "Our DFT code, r²SCAN+rVV10 single point with band energies, 3 runs (9 atoms, spin-polarised): from 14 s (25 k-points, bands at 13 k-points) to 89 s (256 k-points, bands at 78 k-points) on 16 vCPUs (Intel Xeon), summing to 2.4 min.", "Our DFT code, r²SCAN+rVV10+SOC single point with band energies, 2 runs (9 atoms, 25 k-points): 30 s (bands at 13 k-points) and 81 s (with a search for the band edges over many further k-points) on 16 vCPUs (Intel Xeon).", "Together these used 4.5 vCPU-hours."]}}